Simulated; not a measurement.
{"formula": "Fe3CoPt4", "space_group": "Pmma", "property": "magnetic ground state among collinear orders", "method": {"name": "r²SCAN", "program": "dft", "known_error": "On metals of V to Ni other than oxides and halides in our tests, it told rightly whether a magnet has a net moment or is an antiferromagnet in 82 of 96, made strong magnets' net moments 14% too large on average, and gave moments to 13 of 22 that have no magnetic order. Its competing phases and elements may have used any of our builds. Put on one zero, their energies agreed within 0.13 meV per atom in nine of ten, but about one magnetic run in fifty ended in another state."}, "notes": ["The moments are spins alone, and a site's is that within a sphere whose radius is about 0.4 of its atom's shortest bond.", "A label such as Fe1 counts that element's sites, in the structure's order.", "The values with spin–orbit coupling rest on a further run, with no atom moved and the spins started along c. All the others leave it out.", "Moments that are too large can reverse the polarisation's sign, as they do in iron.", "r²SCAN puts the magnetic metals Cr, Fe and Co too low in energy beside many of their compounds, so one that has been made can seem unstable, most of all where that element is among its competing phases.", "In our tests r²SCAN made most magnetic metals' net moments too large, a few by over half. A weak moment can be several times too large, and even a large one may not be real."], "caution": "Some of these results are doubtful; see the notes after them.", "values": {"magnetic_order": "ferromagnetic", "kind_of_order_is_decided_in_this_method": true, "net_moment_μB_per_formula_unit": 13.12, "magnetisation_T": 1.39, "site_moments_μB": {"Fe1": 3.29, "Fe2": 3.31, "Fe3": 3.32, "Co": 2.12, "Pt1": 0.41, "Pt2": 0.42}, "spin_polarisation_at_fermi_level_percent": -54, "with_spin_orbit": {"sizes_of_spin_moments_μB": {"Fe": 3.3, "Co": 2.11, "Pt": 0.41}, "net_spin_moment_μB_per_formula_unit": 13.09}, "without_it_on_the_same_k_points": {"sizes_of_spin_moments_μB": {"Fe": 3.31, "Co": 2.12, "Pt": 0.42}, "net_spin_moment_μB_per_formula_unit": 13.16}, "list_of_orders": [{"order": "parallel spins", "energy_meV_per_magnetic_atom": 0}, {"order": "spins opposed in none of the Co–Fe3 pairs at 2.70 Å, none of the Fe1–Fe2 pairs at 2.72 Å, none of the Co–Fe1 pairs at 2.73 Å and all of the Fe1–Fe2 pairs at 3.71 Å", "energy_meV_per_magnetic_atom": 19.6}, {"order": "spins opposed in none of the Co–Fe3 pairs at 2.70 Å, all of the Fe1–Fe2 pairs at 2.72 Å, none of the Co–Fe1 pairs at 2.73 Å and all of the Fe1–Fe2 pairs at 3.71 Å", "energy_meV_per_magnetic_atom": 65}, {"order": "spins opposed in all of the Co–Fe3 pairs at 2.70 Å, all of the Fe1–Fe2 pairs at 2.72 Å, all of the Co–Fe1 pairs at 2.73 Å and all of the Fe1–Fe2 pairs at 3.71 Å", "energy_meV_per_magnetic_atom": 92}, {"order": "Co opposed to Fe (spins opposed in all of the Co–Fe3 pairs at 2.70 Å, none of the Fe1–Fe2 pairs at 2.72 Å, all of the Co–Fe1 pairs at 2.73 Å and none of the Fe1–Fe2 pairs at 3.71 Å)", "energy_meV_per_magnetic_atom": 131}]}, "structure": {"cell": {"a": 8.758, "b": 5.452, "c": 4.615}, "sites": [["Fe", "2a", 0, 0, 0], ["Fe", "2e", 0.25, 0, 0.3516], ["Fe", "2f", 0.25, 0.5, 0.342], ["Co", "2b", 0, 0.5, 0], ["Pt", "4h", 0, 0.2512, 0.5], ["Pt", "4k", 0.25, 0.2512, 0.8588]], "relaxed_in": "r²SCAN", "starting_structure": "a calculated one from the Alexandria database"}, "ground_state": {"method": "r²SCAN", "program": "dft", "energy_above_hull_meV_per_atom": 23}, "notes_on_the_results": {"notes": ["By their coarse meshes of k-points, the list's energies can be several meV off.", "The polarisation is averaged over about 0.1 eV, and is negative since it favours the minority spin.", "This is the lowest state found from 40 collinear starts. The list's distances and energies, per Fe or Co atom, are from rougher runs with fewer k-points, on the structure relaxed from parallel spins. With the two compared states relaxed and with the full k-points, the best other state lies 17.1 meV per Fe or Co atom higher. The list leaves out further states, from +91 up."]}}